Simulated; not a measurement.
{"formula": "BP", "space_group": "F-43m", "property": "a dopant's or impurity's charge states, levels and formation energy", "of": {"defect": "interstitial C"}, "series": ["Guests between the atoms in BP (F-43m)", "C between the atoms in different crystals"], "results": {"r²SCAN": {"method": {"name": "r²SCAN supercell at one k-point, searched from several starting structures in PBEsol, corrected for its size, and set against HSE06's band edges, with the energies of the states that are stable or nearly so from a larger supercell of 128 atoms at four k-points", "program": "VASP 6.6.1 for the supercells and the alignment of the band edges, and our DFT code for the host's permittivities, gap in HSE06 and competing phases, with our own scripts for the search, the relaxations and the size correction", "known_error": "As it's run here, against 10 measured levels of interstitials (all in Si or Ge), this method was 0.08 eV off on average, or 7% of the gap (18% at worst), where guessing mid-gap is 27% off. Any that it didn't find in the gap (2) count as at its edge. That passed our mark. The tests of the method as it's run here weren't blind: the calculation, and our rules for which values count, were refined after results on those cases had been seen, though nothing was fitted to them. Formation energies were checked only for 8 interstitial 3d metals in Si, and were 0.43 eV (16%) from measured ones on average, and mostly too low.", "formation_energies": "They are VASP's, all raised by 0.08 eV, which is our DFT code's difference from it on single points at a charge of +1, each with its own elements. That is because VASP's PAW files here are lighter."}, "values": {"host_band_gap_in_HSE06_eV": 1.96, "stable_charges": [1, 0, -1], "transition_levels": [{"charges": "+1/0", "above_valence_band_eV": 1.05, "below_conduction_band_eV": 0.91}, {"charges": "0/-1", "above_valence_band_eV": 1.68, "below_conduction_band_eV": 0.28}], "formation_energy_with_fermi_level_at_valence_band_top_eV": {"+2": 5.18, "+1": 4.67, "0": 5.72, "-1": 7.4, "-2": 10.02}, "formation_energy_with_fermi_level_in_mid_gap_eV": 5.65, "growth_for_these_energies": {"favours_the_defect": "most", "chemical_potentials_from_elements_at_0_K_eV": {"C": 0.0}, "in_equilibrium_with": ["elemental C"]}, "unpaired_electrons": {"+1": 1, "0": 0, "-1": 1}, "capture_of_a_carrier": {"check_of_the_relaxation_energy": {"method": "r²SCAN in VASP, on its own structures, corrected for each cell's size", "in_the_first_supercell_at_one_k_point_eV": 0.22, "in_128_atoms_with_four_k_points_eV": 0.14, "note": "If the defect's level is nearly degenerate, those four can hide a real Jahn–Teller distortion, and that cell's value may itself be too low."}, "doubt": "In r²SCAN a larger supercell with four k-points makes the relaxation energy 36% lower. If the defect's level is nearly degenerate, those four can hide a real Jahn–Teller distortion, and that cell's value may itself be too low. Neither cell's value is known to be right. This capture's own is the first cell's, so it and the distance, Huang–Rhys factor, barrier and emission that go with it can't be trusted. The zero-phonon line doesn't depend on it.", "charge_before": 0, "captures": "hole", "zero_phonon_line_eV": 1.05, "relaxation_energy_eV": 0.22, "mean_phonon_energy_meV": 68, "huang_rhys_factor": null, "classical_barrier_to_nonradiative_capture_eV": null, "emission_peak_if_radiative_eV": null, "emission_width_at_300_K_eV": null}}, "bader_charges": {"method": "Bader's partition of r²SCAN's density in our DFT code, on VASP's structures and spins, in units of e. They are usually much smaller than formal charges.", "by_the_cell's_charge": {"+1": {"guest": -2.13, "nearest_neighbours": [{"element": "B", "count": 1, "mean_charge": 1.09, "in_the_perfect_crystal": 0.67}, {"element": "P", "count": 1, "mean_charge": 0.1, "in_the_perfect_crystal": -0.67}]}, "0": {"guest": -2.46, "nearest_neighbours": [{"element": "B", "count": 1, "mean_charge": 1.35, "in_the_perfect_crystal": 0.67}, {"element": "P", "count": 2, "mean_charge": 0.21, "in_the_perfect_crystal": -0.67}]}, "−1": {"guest": -2.12, "nearest_neighbours": [{"element": "B", "count": 2, "mean_charge": 1.2, "in_the_perfect_crystal": 0.67}, {"element": "P", "count": 1, "mean_charge": 0.17, "in_the_perfect_crystal": -0.67}]}}}, "second_code": {"method": "Our DFT code repeated the stable states in r²SCAN as single points on VASP's structures and spins, with its own PAW files and its own energies of the elements. It then searched each for a lower electronic state, with the spin free and the atoms held. The structures, the band edges, any change in a larger supercell and any hydrogen-like estimate are taken from the first calculation, so those aren't checked.", "levels_above_valence_band": {"(+1/0)": {"VASP_eV": 1.05, "dft_eV": 1.03, "difference_as_percent_of_the_gap": -1.2}, "(0/−1)": {"VASP_eV": 1.68, "dft_eV": 1.65, "difference_as_percent_of_the_gap": -1.7}}, "formation_energy_from_the_elements_in_mid_gap": {"VASP_eV": 5.57, "dft_eV": 5.65, "difference_as_percent": 1.5}, "search_by_charge": {"+1": "It found no state more than 0.05 eV lower.", "0": "It found no state more than 0.05 eV lower.", "−1": "It found no state more than 0.05 eV lower."}}, "g0w0": {"method": "Our DFT code ran G₀W₀ from r²SCAN, without spin–orbit coupling, on the host's own cell, with a k-mesh of 5×5×5, and on the defect's closed shells, with the supercell's 54 sites and one k-point. A closed shell's quasiparticle gives the level with the atoms held, and our own code corrects that for the cell's size, taking its charge as a point. VASP's energy of the relaxation that follows is added where an electron leaves, and subtracted where one arrives. A level that takes several electrons at once is the mean of its steps. These levels weren't converged in the cell's size or checked against measurements, and a d or f level can depend strongly on the functional from which G₀W₀ starts.", "host's_gap_eV": 2.15, "levels": {"(+1/0)": {"r²SCAN's_level_as_percent_of_HSE06's_gap": 54, "G₀W₀'s_level_above_its_valence_band_eV": 1.18, "as_percent_of_its_gap": 55, "steps": [{"from_charge": 0, "to_charge": 1, "G₀W₀'s_level_with_the_atoms_held_eV": 1.0, "r²SCAN's_relaxation_energy_eV": 0.22, "change_in_a_larger_supercell_eV": -0.05}]}, "(0/−1)": {"r²SCAN's_level_as_percent_of_HSE06's_gap": 86, "G₀W₀'s_level_above_its_valence_band_eV": 1.78, "as_percent_of_its_gap": 83, "steps": [{"from_charge": 0, "to_charge": -1, "G₀W₀'s_level_with_the_atoms_held_eV": 2.4, "doubt": "Relaxed from its copy nearest the initial structure, the final state lies 0.34 eV higher in this supercell, so the relaxation energy is unsure by at least that difference.", "change_in_a_larger_supercell_eV": 0.02}]}}}}, "HSE06": {"method": {"name": "HSE06 supercell at one k-point, with the atoms relaxed from where r²SCAN left them after a search in PBEsol, and corrected for its size, with r²SCAN's changes of energy in a larger supercell of 128 atoms at four k-points", "program": "Our DFT code, after the semilocal runs in VASP 6.6.1, with our own scripts for the search, the relaxations and the size correction", "known_error": "As it's run here, against 9 measured levels of interstitials (all in Si or Ge), this method was 0.13 eV off on average, or 12% of the gap (28% at worst), where guessing mid-gap is 26% off. Any that it didn't find in the gap (2) count as at its edge. That missed our pass mark, since it lacked over a fifth of the levels. It gave no value for 1 more. The tests of the method as it's run here weren't blind: the calculation, and our rules for which values count, were refined after results on those cases had been seen, though nothing was fitted to them."}, "values": {"host_band_gap_eV": 1.96, "stable_charges": [1, 0, -1], "transition_levels": [{"charges": "+1/0", "above_valence_band_eV": 0.94, "below_conduction_band_eV": 1.02}, {"charges": "0/-1", "above_valence_band_eV": 1.64, "below_conduction_band_eV": 0.32}], "capture_of_a_carrier": {"check_of_the_relaxation_energy": {"method": "r²SCAN in VASP, on its own structures, corrected for each cell's size", "in_the_first_supercell_at_one_k_point_eV": 0.13, "in_128_atoms_with_four_k_points_eV": 0.09}, "charge_before": 1, "captures": "electron", "zero_phonon_line_eV": 1.02, "relaxation_energy_eV": 0.16, "mean_phonon_energy_meV": 74, "huang_rhys_factor": 2.1, "classical_barrier_to_nonradiative_capture_eV": 1.18, "emission_peak_if_radiative_eV": 0.86, "emission_width_at_300_K_eV": 0.27}}}, "DD-RSH-CAM": {"method": {"name": "DD-RSH-CAM supercell at one k-point, with the atoms relaxed from where r²SCAN left them after a search in PBEsol, and corrected for its size, with r²SCAN's changes of energy in a larger supercell of 128 atoms at four k-points", "program": "Our DFT code, after the semilocal runs in VASP 6.6.1, with our own scripts for the search, the relaxations and the size correction", "known_error": "As it's run here, against 9 measured levels of interstitials (all in Si or Ge), this method was 0.23 eV off on average, or 20% of the gap (54% at worst), and mostly too high, where guessing mid-gap is 26% off. Any that it didn't find in the gap (2) count as at its edge. That missed our pass mark, since it lacked over a fifth of the levels. It gave no value for 1 more. The tests of the method as it's run here weren't blind: the calculation, and our rules for which values count, were refined after results on those cases had been seen, though nothing was fitted to them."}, "values": {"host_band_gap_eV": 1.95, "stable_charges": [1, 0, -1], "transition_levels": [{"charges": "+1/0", "above_valence_band_eV": 0.98, "below_conduction_band_eV": 0.98}, {"charges": "0/-1", "above_valence_band_eV": 1.59, "below_conduction_band_eV": 0.36}], "capture_of_a_carrier": {"check_of_the_relaxation_energy": {"method": "r²SCAN in VASP, on its own structures, corrected for each cell's size", "in_the_first_supercell_at_one_k_point_eV": 0.22, "in_128_atoms_with_four_k_points_eV": 0.14, "note": "If the defect's level is nearly degenerate, those four can hide a real Jahn–Teller distortion, and that cell's value may itself be too low."}, "doubt": "In r²SCAN a larger supercell with four k-points makes the relaxation energy 36% lower. If the defect's level is nearly degenerate, those four can hide a real Jahn–Teller distortion, and that cell's value may itself be too low. Neither cell's value is known to be right. This capture's own is the first cell's, so it and the distance, Huang–Rhys factor, barrier and emission that go with it can't be trusted. The zero-phonon line doesn't depend on it.", "charge_before": 0, "captures": "hole", "zero_phonon_line_eV": 0.98, "relaxation_energy_eV": 0.2, "mean_phonon_energy_meV": 68, "huang_rhys_factor": null, "classical_barrier_to_nonradiative_capture_eV": null, "emission_peak_if_radiative_eV": null, "emission_width_at_300_K_eV": null}}}}, "formation_energy_from_the_elements_in_mid_gap": {"about": "The guest comes from its element at 0 K, and any atom that it replaces returns to its own, so no compound limits their chemical potentials. The Fermi level is in the middle of HSE06's gap, and each method has its own lowest charge there. The elements have r²SCAN's structures and magnetic orders in each method, but for weak moments and moves worth under 0.05 eV, and any change that r²SCAN found in a larger supercell is added in each. Unless it's noted otherwise, the r²SCAN and rev-vdW-DF2 values are VASP's, shifted by our DFT code's difference from it on single points in r²SCAN. The HSE06 value comes from the same code and supercells as its levels, with no dispersion forces. The rev-vdW-DF2 value comes from single points in VASP on r²SCAN's structures and spins, at each charge within 0.5 eV of the lowest in r²SCAN. HSE06's and rev-vdW-DF2's formation energies haven't been checked against measurements. The charge in mid-gap is +1 in r²SCAN, 0 in HSE06, 0 in rev-vdW-DF2.", "r²SCAN": {"program": "VASP, shifted towards our DFT code", "charge": 1, "energy_eV": 5.65}, "HSE06": {"program": "our DFT code", "charge": 0, "energy_eV": 5.78, "by_charge_with_fermi_level_at_valence_band_top_eV": {"+1": 4.84, "0": 5.78, "−1": 7.42}}, "rev-vdW-DF2": {"program": "VASP, shifted towards our DFT code", "charge": 0, "energy_eV": 5.6}, "agreement": {"on_the_sign": "they agree", "spread_eV": 0.18, "spread_as_percent_of_the_mean_size": 3}}, "explaining_quantities": {"about": "These are for the first supercell, and the charges that came out stable, except those whose energy is only an estimate. Each functional relaxes from the last one's structure, and stops once it's predicted to gain under 8 meV more (16 in r²SCAN, after its first step), so distances may be a few hundredths of an Å off its own minimum, or still the last one's. One k-point can split bonds that should be equal, by as much as 6% for a soft centre in a narrow gap, and so a splitting of that size doesn't show a real distortion. A guest's move off its site may be false too. Orbitals are Kohn–Sham ones at the supercell's one k-point, which misses the band edges, and count from that functional's own valence-band top with no correction for the cell's charge, so they aren't transition levels. The nearest atoms needn't all be bonded.", "host_band_edges_on_r²SCAN's_structure_with_the_mean_potentials_aligned": {"r²SCAN": {"valence_band_top_eV": 0.0, "conduction_band_bottom_eV": 1.44}, "HSE06": {"valence_band_top_eV": -0.38, "conduction_band_bottom_eV": 1.58}}, "host_static_permittivity_in_r²SCAN_principal_values": [8.8, 8.8, 8.8], "r²SCAN": {"moments_and_shares": "within VASP's atomic spheres", "by_charge": {"+1": {"nearest_atoms_Å": {"B": [1.44], "P": [1.73, 1.76, 2.69]}, "largest_move_of_a_host_atom_Å": 0.68, "the_cell's_moment_μB": 1, "moment_on_the_guest_μB": 0.38, "highest_filled_orbital": {"eV": -0.34, "percent_on_the_guest": 31}, "lowest_empty_orbital": {"eV": 1.14, "percent_on_the_guest": 42}}, "0": {"nearest_atoms_Å": {"B": [1.44], "P": [1.68, 1.74, 2.59]}, "largest_move_of_a_host_atom_Å": 0.65, "the_cell's_moment_μB": 0, "highest_filled_orbital": {"eV": 0.74, "percent_on_the_guest": 48}, "lowest_empty_orbital": {"eV": 1.74, "percent_on_the_guest": 5}}, "-1": {"nearest_atoms_Å": {"B": [1.53, 1.55], "P": [1.69, 2.68]}, "largest_move_of_a_host_atom_Å": 0.86, "the_cell's_moment_μB": 1, "moment_on_the_guest_μB": 0.35, "highest_filled_orbital": {"eV": 0.63, "percent_on_the_guest": 10}, "lowest_empty_orbital": {"eV": 1.79, "percent_on_the_guest": 38}}}}, "HSE06": {"moments_and_shares": "Hirshfeld's and Voronoi's, in our DFT code", "by_charge": {"+1": {"nearest_atoms_Å": {"B": [1.44], "P": [1.73, 1.77, 2.7]}, "largest_move_of_a_host_atom_Å": 0.67, "the_cell's_moment_μB": 1, "moment_on_the_guest_μB": 0.46, "highest_filled_orbital": {"eV": -0.35, "percent_on_the_guest": 33}, "lowest_empty_orbital": {"eV": 1.66, "percent_on_the_guest": 37}}, "0": {"no_atom_moved_in_this_functional": true, "nearest_atoms_Å": {"B": [1.44], "P": [1.68, 1.74, 2.59]}, "largest_move_of_a_host_atom_Å": 0.65, "the_cell's_moment_μB": 0, "highest_filled_orbital": {"eV": 0.71, "percent_on_the_guest": 41}, "lowest_empty_orbital": {"eV": 2.3, "percent_on_the_guest": 4}}, "-1": {"nearest_atoms_Å": {"B": [1.54, 1.56], "P": [1.69, 2.68]}, "largest_move_of_a_host_atom_Å": 0.87, "the_cell's_moment_μB": 1, "moment_on_the_guest_μB": 0.44, "highest_filled_orbital": {"eV": 0.67, "percent_on_the_guest": 9}, "lowest_empty_orbital": {"eV": 2.31, "percent_on_the_guest": 31}}}}, "DD-RSH-CAM": {"moments_and_shares": "Hirshfeld's and Voronoi's, in our DFT code", "by_charge": {"+1": {"nearest_atoms_Å": {"B": [1.44], "P": [1.73, 1.77, 2.7]}, "largest_move_of_a_host_atom_Å": 0.67, "the_cell's_moment_μB": 1, "moment_on_the_guest_μB": 0.46, "highest_filled_orbital": {"eV": -0.34, "percent_on_the_guest": 33}, "lowest_empty_orbital": {"eV": 1.73, "percent_on_the_guest": 35}}, "0": {"nearest_atoms_Å": {"B": [1.44], "P": [1.69, 1.74, 2.6]}, "largest_move_of_a_host_atom_Å": 0.65, "the_cell's_moment_μB": 0, "highest_filled_orbital": {"eV": 0.72, "percent_on_the_guest": 40}, "lowest_empty_orbital": {"eV": 2.33, "percent_on_the_guest": 4}}, "-1": {"nearest_atoms_Å": {"B": [1.53, 1.55], "P": [1.69, 2.68]}, "largest_move_of_a_host_atom_Å": 0.87, "the_cell's_moment_μB": 1, "moment_on_the_guest_μB": 0.43, "highest_filled_orbital": {"eV": 0.63, "percent_on_the_guest": 11}, "lowest_empty_orbital": {"eV": 2.35, "percent_on_the_guest": 29}}}}}, "structure": {"host": {"relaxed_in": "r²SCAN", "relaxed_by": "our DFT code", "cell": {"a": 4.536}, "sites": [["B", "4a", 0, 0, 0], ["P", "4c", 0.25, 0.25, 0.25]], "starting_structure": "a measured one from the Crystallography Open Database"}, "defect_in_r²SCAN": {"supercell_vectors_Å": [[-6.804, 0.0, 6.804], [0.0, 6.804, 6.804], [-6.804, 6.804, 0.0]], "the_16_nearest_atoms_from_the_guest_by_charge_Å": {"+1": [["B", -1.44, -0.02, -0.08], ["P", 0.6, 1.17, 1.12], ["P", 0.57, -1.15, -1.21], ["P", -2.11, -1.23, 1.14], ["P", -2.09, 1.2, -1.29], ["B", 1.58, -0.02, 2.25], ["B", 1.58, 2.29, -0.07], ["B", 1.57, -2.3, -0.02], ["B", 1.57, 0.02, -2.35], ["P", 2.7, -1.15, 1.09], ["P", 2.7, 1.14, -1.2], ["B", -0.74, 2.23, 2.18], ["B", -0.77, -2.25, 2.19], ["B", -0.76, -2.22, -2.27], ["B", -0.77, 2.24, -2.31], ["P", 0.37, -1.13, 3.32]], "0": [["B", -1.41, 0.1, -0.24], ["P", 0.59, 1.24, 0.97], ["P", 0.55, -1.02, -1.3], ["P", -2.13, -1.1, 0.97], ["B", 1.59, 0.11, 2.13], ["B", 1.58, -2.2, -0.19], ["P", -2.08, 1.3, -1.44], ["B", 1.55, 2.4, -0.19], ["B", 1.54, 0.12, -2.48], ["B", -0.79, -2.11, 2.02], ["P", 2.69, -1.03, 0.95], ["B", -0.73, 2.33, 2.04], ["P", 2.68, 1.26, -1.34], ["B", -0.76, -2.1, -2.39], ["P", 0.36, -1.0, 3.16], ["P", 0.36, -3.26, 0.91]], "-1": [["B", 1.05, 1.05, -0.38], ["B", -1.05, -1.04, -0.49], ["P", -0.34, -0.35, 1.62], ["P", 2.27, -0.02, -1.42], ["P", -0.02, 2.27, -1.42], ["P", 0.01, -2.29, -1.46], ["P", -2.3, 0.02, -1.46], ["B", -1.2, 1.21, 2.23], ["B", 1.21, -1.19, 2.24], ["B", 1.16, -1.16, -2.57], ["B", -1.16, 1.16, -2.57], ["P", 2.19, 2.19, 0.86], ["P", -2.2, -2.19, 0.86], ["P", 2.23, -2.24, 0.92], ["P", -2.25, 2.23, 0.92], ["B", 3.37, -1.13, -0.23]]}}}, "notes": {"on all the methods": ["Charges from +4 to −2 were calculated, in a supercell of 54 atoms whose images lie 9.6 Å apart. There, at one mean-value k-point, away from Γ, VASP relaxed 82 defect structures with PBEsol, and then, with r²SCAN, the best at each charge that the defect held. A relaxation stops, often at its first step in the second functional, once it is predicted to gain under 4 meV more in the first or 8 meV in the second (16 after its first step), and that gain is counted. One that runs out of steps may have up to 50 meV left. The size correction (after Kumagai and Oba) uses a static permittivity of 8.8. Of the structures in PBEsol, 36 began from random places, at charges of +1, 0 and −1. Where PBEsol left other forms near the best there, the lowest few were relaxed in r²SCAN too. Last, five in PBEsol began from the best structure of a nearby charge. That stage found no clearly lower state that is counted.", "Only its likeliest places and some random ones were calculated, so a lower one may have been missed.", "A guest that takes a host atom's site, and leaves that atom between the others, can count as this defect too, but the search often misses such forms. The values aren't compared with those of the two as separate defects, which may cost less.", "Only the nearest neighbours are listed, so longer bonds may be left out.", "Every value leaves out spin–orbit coupling, which in r²SCAN hardly changes the host's gap.", "The host was relaxed with its symmetry kept. On a coarser k-mesh that both codes took, VASP's gap with the supercell's PAW files differs from our DFT code's in HSE06 by −0.009 eV (−0.5%), and in DD-RSH-CAM by +0.012 eV (+0.6%).", "DD-RSH-CAM's share of exact exchange comes from the electronic permittivity in r²SCAN, and wasn't made self-consistent. Fitted to the screening in the random-phase approximation on r²SCAN's bands, its inverse range is 1.42 Å⁻¹.", "The search can still miss a lower structure. In 91 settled defects of a random sample, twelve further random starting structures at each charge that they held lowered the least energy at some Fermi level by over 0.1 eV in 11, in r²SCAN's first supercell. The median of those falls was 0.4 eV (17% of the gap), and the largest 1.9 eV. Counting unstable charges too, 27 of 424 states fell by over 0.1 eV. This record's values include no such further random structures.", "To scale any error here, 0.1 eV is 5.1% of this crystal's gap in HSE06. The tests and other runs of ours that the methods' notes cite mostly used earlier builds of the programs."], "on r²SCAN": ["Aligned by the mean electrostatic potential, HSE06's valence-band top lies 0.38 eV below r²SCAN's, and its conduction-band bottom 0.14 eV above r²SCAN's, whose gap is 1.44 eV with the supercell's settings. Unless it is said below, a deep level stays put while those edges move, so its depth changes by that edge's shift.", "With r²SCAN, VASP also relaxed the states that are stable or nearly so in a larger supercell, of 128 atoms whose images lie 12.8 Å apart, and corrected them likewise. That changed their energies by −0.18 eV at +1, −0.23 eV at 0 and −0.21 eV at −1. In that cell they and the perfect crystal were last relaxed with four k-points in place of one, which by itself changed their energies by up to 0.04 eV. The results include those changes, while the structures and the relaxation that follows a capture are the first cell's. Any other charge takes the change of the nearest one that was repeated. Counting from the valence-band top, the first cell alone gave (+1/0) at 1.10 eV; (0/−1) at 1.66 eV. A still larger cell might move the formation energy by up to as much again, either way.", "At a charge of +1, with one unpaired electron and 57% of the atoms' spin on one C, it has 1 B at 1.44 Å and 1 P at 1.73 Å. At a charge of 0, it has 1 B at 1.44 Å and 2 P at 1.68 to 1.74 Å. At a charge of −1, with one unpaired electron and 54% of the atoms' spin on one C, it has 2 B at 1.54 Å and 1 P at 1.69 Å, and one P atom has moved 0.9 Å away from it.", "At a charge of 0 the defect can capture a hole from the valence-band top, which frees 1.05 eV. The atoms then move, by 0.9 amu^½ Å in mass-weighted distance, and give 0.22 eV to phonons. By the forces that set off that motion, the phonons' mean energy is 68 meV. Any error in HSE06's gap passes into these energies. In our tests of an earlier version of this method in GaN, emission peaks were 0.15 to 0.9 eV too low, or 4 to 26% of its gap. In r²SCAN a larger supercell with four k-points makes the relaxation energy 36% lower. If the defect's level is nearly degenerate, those four can hide a real Jahn–Teller distortion, and that cell's value may itself be too low. Neither cell's value is known to be right. This capture's own is the first cell's, so it and the distance, Huang–Rhys factor, barrier and emission that go with it can't be trusted. The zero-phonon line doesn't depend on it.", "The chemical potentials rest on energies at 0 K in r²SCAN, by our DFT code, of the elements, the host and any competing phases, each relaxed within its symmetry and searched for lower magnetic states in small cells. Those phases were picked from lists of known and predicted crystals by earlier calculations and learned potentials' estimates, so one may have been missed. Unmeasured cells that seem to be only the host with a little of the guest weren't counted."], "on HSE06": ["Our DFT code then relaxed the perfect cell and six of the defect's structures in HSE06, on the same lattice. The perfect cell's atoms hardly moved. The valence-band top is the perfect cell's highest level, moved by HSE06's step from its k-point to the true top, and the gap of 2.0 eV is HSE06's by our DFT code.", "At each structure's end our DFT code searched for a lower electronic state, with the net spin free. The atoms were held in that search, so it can miss a state that is lower only once they have moved. For the states that count it found none more than 0.03 eV lower.", "With r²SCAN, VASP also relaxed the states that are stable or nearly so in a larger supercell, of 128 atoms whose images lie 12.8 Å apart, and corrected them likewise. That changed their energies by −0.18 eV at +1, −0.23 eV at 0 and −0.21 eV at −1. In that cell they and the perfect crystal were last relaxed with four k-points in place of one, which by itself changed their energies by up to 0.04 eV. HSE06 wasn't run in that cell, and its energies at those charges are given the same changes. Any other charge takes the change of the nearest one that was repeated.", "As the Fermi level rises through the gap, the defect's charge goes from +1 to 0, then −1. (+1/0) lies 0.94 eV above the valence-band top and 1.02 eV below the conduction-band bottom. (0/−1) lies 1.64 eV above the valence-band top and 0.32 eV below the conduction-band bottom.", "Counting from the valence-band top, the study from r²SCAN's energies, in the same gap, has (+1/0) at 1.05 eV; (0/−1) at 1.68 eV.", "At a charge of +1, with one unpaired electron and 46% of the atoms' spin on one C, it has 1 B at 1.44 Å and 1 P at 1.73 Å. At a charge of 0, it has 1 B at 1.44 Å and 2 P at 1.68 to 1.74 Å. At a charge of −1, with one unpaired electron and 44% of the atoms' spin on one C, it has 2 B at 1.55 Å and 1 P at 1.69 Å, and one P atom has moved 0.9 Å away from it.", "The defect's own relaxation in HSE06 gained 0.01 eV at +2, 0.00 eV at +1, 0.00 eV at 0, 0.00 eV at −1 and 0.00 eV at −2.", "At a charge of +1 the defect can capture an electron from the conduction-band bottom, which frees 1.02 eV. The atoms then move, by 0.9 amu^½ Å in mass-weighted distance, and give 0.16 eV to phonons, so the emission peaks at 0.86 eV. By the forces that set off that motion, the phonons' mean energy is 74 meV, and so the Huang–Rhys factor is 2.1. That makes the band 0.26 eV wide at half its height in the cold, and 0.27 eV at 300 K. The two states' parabolas cross 1.2 eV up, which is the classical barrier to capture without light. Any error in HSE06's gap passes into these energies. Stiff modes rule the phonons' mean energy, so the Huang–Rhys factor is a lower bound. This hybrid's light, as it's calculated here, wasn't checked against measurement."], "on DD-RSH-CAM": ["Our DFT code then relaxed the perfect cell and six of the defect's structures in DD-RSH-CAM, on the same lattice. The perfect cell's atoms hardly moved. The valence-band top is the perfect cell's highest level, moved by DD-RSH-CAM's step from its k-point to the true top, and the gap of 2.0 eV is DD-RSH-CAM's by our DFT code. DD-RSH-CAM's share of exact exchange falls from 100% at short range to 11% at long range, which is the inverse of the crystal's electronic permittivity, and is half way between at 0.3 Å.", "At each structure's end our DFT code searched for a lower electronic state, with the net spin free. The atoms were held in that search, so it can miss a state that is lower only once they have moved. For the states that count it found none more than 0.03 eV lower.", "With r²SCAN, VASP also relaxed the states that are stable or nearly so in a larger supercell, of 128 atoms whose images lie 12.8 Å apart, and corrected them likewise. That changed their energies by −0.18 eV at +1, −0.23 eV at 0 and −0.21 eV at −1. In that cell they and the perfect crystal were last relaxed with four k-points in place of one, which by itself changed their energies by up to 0.04 eV. DD-RSH-CAM wasn't run in that cell, and its energies at those charges are given the same changes. Any other charge takes the change of the nearest one that was repeated.", "As the Fermi level rises through the gap, the defect's charge goes from +1 to 0, then −1. (+1/0) lies 0.98 eV above the valence-band top and 0.98 eV below the conduction-band bottom. (0/−1) lies 1.59 eV above the valence-band top and 0.36 eV below the conduction-band bottom.", "Counting from the valence-band top, the study from r²SCAN's energies, in HSE06's gap of 2.0 eV, has (+1/0) at 1.05 eV; (0/−1) at 1.68 eV. That puts (+1/0) 0.91 eV and (0/−1) 0.28 eV below HSE06's conduction-band bottom.", "At a charge of +1, with one unpaired electron and 46% of the atoms' spin on one C, it has 1 B at 1.44 Å and 1 P at 1.73 Å. At a charge of 0, it has 1 B at 1.44 Å and 2 P at 1.69 to 1.74 Å. At a charge of −1, with one unpaired electron and 43% of the atoms' spin on one C, it has 2 B at 1.54 Å and 1 P at 1.69 Å, and one P atom has moved 0.9 Å away from it.", "The defect's own relaxation in DD-RSH-CAM gained 0.01 eV at +2, 0.00 eV at +1, 0.00 eV at 0, 0.00 eV at −1 and 0.00 eV at −2.", "At a charge of 0 the defect can capture a hole from the valence-band top, which frees 0.98 eV. The atoms then move, by 0.9 amu^½ Å in mass-weighted distance, and give 0.20 eV to phonons. By the forces that set off that motion, the phonons' mean energy is 68 meV. Any error in DD-RSH-CAM's gap passes into these energies. This hybrid's light, as it's calculated here, wasn't checked against measurement. In r²SCAN a larger supercell with four k-points makes the relaxation energy 36% lower. If the defect's level is nearly degenerate, those four can hide a real Jahn–Teller distortion, and that cell's value may itself be too low. Neither cell's value is known to be right. This capture's own is the first cell's, so it and the distance, Huang–Rhys factor, barrier and emission that go with it can't be trusted. The zero-phonon line doesn't depend on it."]}, "run_times": ["HSE06 single point, with a search for lower states, in our DFT code (54 atoms): 9 s on one H200.", "HSE06 relaxation, with a search for lower states, in our DFT code (54 atoms): 8 s on one H200.", "HSE06 band edges of the host in our DFT code (2 atoms): 10 s on 16 vCPUs (Intel Xeon).", "HSE06 relaxation, with a search for lower states, in our DFT code, 6 runs (55 atoms): 51 to 233 s each on 8 vCPUs (AMD EPYC, Intel Xeon).", "DD-RSH-CAM single point, with a search for lower states, in our DFT code (54 atoms): 14 s on one H200.", "DD-RSH-CAM relaxation, with a search for lower states, in our DFT code (54 atoms): 11 s on one H200.", "DD-RSH-CAM band edges of the host in our DFT code (2 atoms): 12 s on 16 vCPUs (Intel Xeon).", "DD-RSH-CAM relaxation, with a search for lower states, in our DFT code, 6 runs (55 atoms): 78 to 271 s each on 8 vCPUs (AMD EPYC, Intel Xeon).", "HSE06 single point, with a search for lower states, in our DFT code (55 atoms): 39 s on 8 vCPUs (AMD EPYC).", "DD-RSH-CAM single point, with a search for lower states, in our DFT code (55 atoms): 73 s on 8 vCPUs (AMD EPYC).", "HSE06 single point of a reference in our DFT code (4 atoms): 16 s on 8 vCPUs (AMD EPYC).", "r²SCAN single point, with a search for lower states, in our DFT code, 4 runs (54 to 55 atoms): 22 to 36 s each on 8 vCPUs (AMD EPYC).", "r²SCAN single point of a reference in our DFT code (4 atoms): 4 s on 8 vCPUs (AMD EPYC).", "G₀W₀ of the host in our DFT code (2 atoms): 19 s on 16 vCPUs (Intel Xeon).", "G₀W₀ of a doped supercell in our DFT code (55 atoms): 19 s on 16 vCPUs (AMD EPYC)."]}